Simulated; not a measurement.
{"formula": "Mn2Co21B6", "space_group": "Fm-3m", "property": "lattice thermal conductivity", "of": {"temperature_K": 600}, "method": {"name": "the phonons' Boltzmann equation with three-phonon, four-phonon and isotope scattering but none by electrons or spins, and wave-like tunnelling between branches, on forces from r²SCAN", "program": "The DFT code, phono3py 4.13 and FourPhonon 1.3, with our own scripts for the force constants", "known_error": "In our test on six metals, against the lattice's part in published calculations that have the electrons' scattering, three came within 15% and three were about 2 to 4 times too high, and four carbides and nitrides that we checked for their high values were 4 to 9 times too high."}, "notes": ["The crystal is taken as perfectly ordered, and any mixing of its elements on one kind of site, as in a solid solution, would usually lower the conductivity, and greatly if their masses differ widely.", "The conductivity is a mean over directions, for the perfect lattice as it is at 0 K, whether or not that survives to this temperature.", "The force constants were fitted to the forces in 28 randomly displaced supercells, without the long-range forces of Born charges, which need a gap.", "The forces are those of the ferromagnetic state that was calculated, at 0 K. Heat that the spins carry is left out, and so is their scattering of phonons. That scattering would lower the lattice's part, above all where the spins are disordered.", "In r²SCAN the crystal has no gap, or one of under 0.1 eV. Heat that electrons carry, which is most of a good metal's, is left out, and so is their scattering of phonons. In our test, InAs, InSb and black phosphorus, whose calculated gaps are under 0.1 eV, came within 13% of their measured conductivities. Cu, TiC and θ-TaN came within 15% of the lattice's part in published calculations that have that scattering, but W was 4 times as high. Al was about 2 to 3.5 times as high as published even without it. TiN, HfN, TaC and NbC, which were checked for their high values, were 4 to 9 times as high as published lattice parts.", "The strongest bonds set the cubic forces' share, which says little of a loosely held atom.", "The carriers' medians are weighted by the heat that each mode carries, and that of the free path needn't be the product of the other two. These medians follow whichever modes still carry the heat, so more scattering can raise them.", "Branches are counted from the lowest at each wavevector.", "The phonons' mesh has 125 wavevectors, and a listed mode's share of the heat is that of all its equivalent wavevectors together. The modes nearest Γ also stand for the longer waves that the mesh misses, so their shares, and those of the lowest frequencies, depend on the mesh.", "Tunnelling between branches is in the conductivity, and is left out of the shares of the heat and of the medians.", "The grains' walls are taken to scatter every phonon.", "An element's sites are numbered in the order in which the structure lists them.", "The heat capacity and the diffusivity too are the vibrations' alone.", "The supercells' electrons are smeared by 0.2 eV, which weakens any anomaly that comes from the Fermi surface.", "Wavevectors q are in the reciprocal axes of the conventional cell.", "The remaining notes are on the crystal's structure and ground state.", "r²SCAN puts the magnetic metals Cr, Fe and Co too low in energy beside many of their compounds, so one that has been made can seem unstable, most of all where that element is among its competing phases.", "r²SCAN can give a metal moments that are too large, or that the real one lacks, and can choose the wrong order."], "values": {"conductivity_W_per_m_K": 3.0, "isotopically_pure_conductivity_W_per_m_K": 3.0, "conductivity_in_100_nm_grains_W_per_m_K": 2.5, "frequency_below_which_heat_is_carried_in_100_nm_grains_cm-1": {"50%": 72, "90%": 188}, "percent_of_heat_by_the_lowest_three_branches_in_100_nm_grains": 65, "lattice_thermal_diffusivity_mm2_per_s": 0.73, "isochoric_heat_capacity_MJ_per_m3_K": 4.08, "heat_carriers": {"median_free_path_nm": 11, "median_speed_km_per_s": 3.1, "median_lifetime_ps": 3.7, "percent_of_heat_capacity_that_carries_half_the_heat": 0.63}, "frequency_below_which_heat_is_carried_cm-1": {"50%": 72, "90%": 166}, "percent_of_heat_by_frequency_cm-1": {"0 to 50": 21, "50 to 75": 35, "75 to 100": 16, "100 to 125": 9, "125 to 150": 5, "150 to 175": 5, "175 to 200": 2, "200 to 225": 3, "over 225": 4}, "percent_of_heat_by_branch": {"1": 21, "2": 22, "3": 28, "4": 1, "5": 1, "6": 4, "7 to 87": 23}, "modes_that_carry_the_most_heat": [{"branch": 3, "at": "q = (1/5, 1/5, 1/5)", "equivalent_wavevectors": 8, "frequency_cm-1": 72, "speed_km_per_s": 6.2, "lifetime_ps": 6.5, "percent_of_heat": 17.4}, {"branch": 3, "at": "q = (2/5, 0, 0)", "equivalent_wavevectors": 6, "frequency_cm-1": 77, "speed_km_per_s": 5.7, "lifetime_ps": 5.0, "percent_of_heat": 8.0}, {"branch": 1, "at": "q = (1/5, 1/5, 1/5)", "equivalent_wavevectors": 8, "frequency_cm-1": 35, "speed_km_per_s": 3.1, "lifetime_ps": 8.4, "percent_of_heat": 5.8}, {"branch": 2, "at": "q = (1/5, 1/5, 1/5)", "equivalent_wavevectors": 8, "frequency_cm-1": 35, "speed_km_per_s": 3.1, "lifetime_ps": 8.4, "percent_of_heat": 5.8}, {"branch": 1, "at": "q = (2/5, 0, 0)", "equivalent_wavevectors": 6, "frequency_cm-1": 46, "speed_km_per_s": 3.5, "lifetime_ps": 7.7, "percent_of_heat": 4.5}, {"branch": 2, "at": "q = (2/5, 0, 0)", "equivalent_wavevectors": 6, "frequency_cm-1": 46, "speed_km_per_s": 3.5, "lifetime_ps": 7.7, "percent_of_heat": 4.5}, {"branch": 1, "at": "q = (3/5, 1/5, 1/5)", "equivalent_wavevectors": 24, "frequency_cm-1": 68, "speed_km_per_s": 3.1, "lifetime_ps": 3.3, "percent_of_heat": 4.5}, {"branch": 2, "at": "q = (3/5, 1/5, 1/5)", "equivalent_wavevectors": 24, "frequency_cm-1": 71, "speed_km_per_s": 3.0, "lifetime_ps": 3.4, "percent_of_heat": 4.5}], "heat_capacity_weighted_anharmonic_linewidth_percent_of_frequency": 2.8, "cubic_forces_at_classical_thermal_displacements_percent_of_harmonic": 24, "four_phonon_percent_of_heat_carrying_phonons_scattering": 7, "tunnelling_percent_of_conductivity": 18}, "structure": {"cell": {"a": 10.414}, "sites": [["Mn", "8c", 0.25, 0.25, 0.25], ["Co", "4a", 0, 0, 0], ["Co", "32f", 0.3832, 0.3832, 0.3832], ["Co", "48h", 0, 0.1716, 0.1716], ["B", "24e", 0.2727, 0, 0]], "relaxed_in": "r²SCAN", "starting_structure": "a calculated one from the Materials Project"}, "ground_state": {"method": "r²SCAN", "program": "dft", "energy_above_hull_meV_per_atom": 44, "magnetic_order": "ferromagnetic"}, "notes_on_the_results": {"notes": ["The conductivity would be 8% higher without four-phonon scattering, and unchanged in the relaxation-time approximation.", "Our own correction for the longest sound waves, which phono3py's mesh samples poorly, gives 18% of the conductivity.", "Tunnelling isn't calculated again for the mean values without four-phonon scattering, with one isotope of each element and in grains, but is held at 0.54 W/(m K).", "By the fitted force constants, the lowest optical mode at Γ is 106 cm⁻¹, with 95% of its kinetic energy on Co (50% on Co1 and 35% on Co3); and the lowest mode of the waves that double the cell, at X, is 81 cm⁻¹, with 63% of its kinetic energy on Co (62% on Co2) and 37% on Mn.", "A separate calculation of its harmonic spectrum, by frozen waves, found no imaginary mode at its own wavevectors."]}, "run_times": {"this_property": ["Drawing of randomly displaced supercells: 2 s on 4 vCPUs (AMD EPYC).", "r²SCAN single point, 30 runs (spin-polarised): from 4.1 min (145 atoms, 12 k-points) to 12 min (116 atoms, 32 k-points) on 16 vCPUs (AMD EPYC), summing to 3.7 h.", "r²SCAN single point, 2 runs (145 atoms, 50 k-points, spin-polarised): 12 to 13 min each on 32 vCPUs (AMD EPYC).", "phono3py and FourPhonon, phonon Boltzmann transport with three-phonon scattering and randomly sampled four-phonon processes, after a fit of force constants to given forces (29 atoms, 125 three-phonon q-points): 62 s on 16 vCPUs (Intel Xeon).", "Together these used 73 vCPU-hours."]}}